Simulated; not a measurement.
{"formula": "BaAl2SnS6", "space_group": "C2/c", "property": "lattice thermal conductivity", "of": {"temperature_K": 300}, "method": {"name": "the phonons' Boltzmann equation with three-phonon, four-phonon and isotope scattering, and wave-like tunnelling between branches, on forces from r²SCAN+rVV10", "program": "The DFT code, phono3py 4.13 and FourPhonon 1.3, with our own scripts for the force constants", "known_error": "In our test of r²SCAN near 300 K on 44 crystals that are bonded in three dimensions, it lay typically 13% above single crystals' measured values and 50% above polycrystals', and one in ten was off by a factor of 2."}, "notes": ["The crystal is taken as perfectly ordered, and any mixing of its elements on one kind of site, as in a solid solution, would usually lower the conductivity, and greatly if their masses differ widely.", "The conductivity is a mean over directions, for the perfect lattice as it is at 0 K, whether or not that survives to this temperature.", "The force constants were fitted to the forces in 70 randomly displaced supercells, with Born charges found by perturbation theory with r²SCAN.", "The strongest bonds set the cubic forces' share, which says little of a loosely held atom.", "The carriers' medians are weighted by the heat that each mode carries, and that of the free path needn't be the product of the other two. These medians follow whichever modes still carry the heat, so more scattering can raise them.", "Branches are counted from the lowest at each wavevector.", "The phonons' mesh has 350 wavevectors, and a listed mode's share of the heat is that of all its equivalent wavevectors together. The modes nearest Γ also stand for the longer waves that the mesh misses, so their shares, and those of the lowest frequencies, depend on the mesh.", "Tunnelling between branches is in the conductivity, and is left out of the shares of the heat and of the medians.", "Wavevectors q are in the reciprocal axes of the conventional cell.", "The values leave out spin–orbit coupling."], "caution": "The crystal's structure or ground state is in some doubt; see the notes after the results.", "structure": {"cell": {"a": 12.638, "b": 11.273, "c": 6.945, "beta": 107.38}, "sites": [["Ba", "4e", 0, 0.1765, 0.25], ["Al", "8f", 0.2087, 0.0912, 0.7791], ["Sn", "4e", 0, 0.6034, 0.25], ["S", "8f", 0.1034, 0.4162, 0.1323], ["S", "8f", 0.1487, 0.2753, 0.6708], ["S", "8f", 0.1375, 0.0329, 0.0179]], "relaxed_in": "r²SCAN+rVV10", "starting_structure": "a calculated one from the Alexandria database"}, "values": {"conductivity_W_per_m_K": 2.1, "conductivity_by_axis_W_per_m_K": {"a": 1.8, "b": 1.7, "c": 2.5}, "principal_conductivities_W_per_m_K": [1.7, 1.8, 2.6], "isotopically_pure_conductivity_W_per_m_K": 2.1, "conductivity_in_100_nm_grains_W_per_m_K": 1.3, "conductivity_by_axis_within_one_100_nm_grain_W_per_m_K": {"a": 1.1, "b": 1.1, "c": 1.7}, "frequency_below_which_heat_is_carried_in_100_nm_grains_cm-1": {"50%": 48, "90%": 186}, "percent_of_heat_by_the_lowest_three_branches_in_100_nm_grains": 53, "lattice_thermal_diffusivity_mm2_per_s": 1.3, "isochoric_heat_capacity_MJ_per_m3_K": 1.55, "heat_carriers": {"median_free_path_nm": 45, "median_speed_km_per_s": 2.5, "median_lifetime_ps": 17, "percent_of_heat_capacity_that_carries_half_the_heat": 0.35}, "frequency_below_which_heat_is_carried_cm-1": {"50%": 36, "90%": 123}, "percent_of_heat_by_frequency_cm-1": {"0 to 25": 17, "25 to 50": 52, "50 to 75": 13, "75 to 100": 5, "100 to 125": 2, "125 to 150": 1, "150 to 175": 2, "175 to 200": 2, "200 to 225": 0, "225 to 250": 1, "over 250": 4}, "percent_of_heat_by_branch": {"1": 17, "2": 27, "3": 24, "4": 6, "5": 3, "6": 3, "7 to 60": 20}, "modes_that_carry_the_most_heat": [{"branch": 3, "at": "q = (0, 0, 1/7)", "equivalent_wavevectors": 2, "frequency_cm-1": 36, "speed_km_per_s": 4.7, "lifetime_ps": 44, "percent_of_heat": 5.4}, {"branch": 3, "at": "q = (0, 1/5, 0)", "equivalent_wavevectors": 2, "frequency_cm-1": 29, "speed_km_per_s": 4.8, "lifetime_ps": 48, "percent_of_heat": 5.2}, {"branch": 3, "at": "q = (1/5, 0, 0)", "equivalent_wavevectors": 2, "frequency_cm-1": 27, "speed_km_per_s": 4.8, "lifetime_ps": 55, "percent_of_heat": 5.2}, {"branch": 2, "at": "q = (0, 1/5, 0)", "equivalent_wavevectors": 2, "frequency_cm-1": 18, "speed_km_per_s": 3.0, "lifetime_ps": 64, "percent_of_heat": 2.7}, {"branch": 3, "at": "q = (1/5, 0, −1/7)", "equivalent_wavevectors": 2, "frequency_cm-1": 38, "speed_km_per_s": 4.6, "lifetime_ps": 24, "percent_of_heat": 2.7}, {"branch": 1, "at": "q = (0, 0, 1/7)", "equivalent_wavevectors": 2, "frequency_cm-1": 20, "speed_km_per_s": 2.8, "lifetime_ps": 59, "percent_of_heat": 2.6}, {"branch": 2, "at": "q = (1/5, 1/5, 0)", "equivalent_wavevectors": 4, "frequency_cm-1": 21, "speed_km_per_s": 2.5, "lifetime_ps": 53, "percent_of_heat": 2.6}, {"branch": 2, "at": "q = (0, 1/5, 1/7)", "equivalent_wavevectors": 4, "frequency_cm-1": 26, "speed_km_per_s": 2.8, "lifetime_ps": 36, "percent_of_heat": 2.6}], "heat_capacity_weighted_anharmonic_linewidth_percent_of_frequency": 2.1, "cubic_forces_at_classical_thermal_displacements_percent_of_harmonic": 18, "four_phonon_percent_of_heat_carrying_phonons_scattering": 6, "tunnelling_percent_of_conductivity": 10}, "ground_state": {"method": "r²SCAN+rVV10", "program": "dft", "energy_above_hull_meV_per_atom": 83, "magnetic_order": "none"}, "notes_on_the_results": {"notes": ["The direction of the lowest principal value lies along b.", "The conductivity would be 6% higher without four-phonon scattering, and unchanged in the relaxation-time approximation.", "Our own correction for the longest sound waves, which phono3py's mesh samples poorly, gives 17% of the conductivity.", "The grains' walls are taken to scatter every phonon. The conductivity in grains includes 0.20 W/(m K) of tunnelling, which was calculated again with the walls' scattering added to the modes' widths. The values by axis within one grain include tunnelling.", "Tunnelling isn't calculated again for the mean values without four-phonon scattering and with one isotope of each element, but is held at 0.20 W/(m K).", "By the fitted force constants, the lowest optical mode at Γ is 44 cm⁻¹, with 72% of its kinetic energy on Ba and 19% on S; and the lowest mode of the waves that double the cell, at q = (1/2, 1/2, 0), is 36 cm⁻¹, with 50% of its kinetic energy on Ba, 27% on S and 15% on Sn. Under 40 cm⁻¹ the fit can be off by tens of cm⁻¹, and can hide a weak instability. A mode can be low because its atoms are heavy, so these shares needn't show which atom is held most loosely.", "A separate calculation of its harmonic spectrum, by frozen waves, found no imaginary mode at its own wavevectors.", "The remaining notes are on the crystal's structure and ground state.", "The crystal's relaxation moved far from the starting structure.", "At its size, the gap in r²SCAN+rVV10 is typically 20 to 40% too narrow, by our tests, and can be under half the real one."]}, "run_times": {"this_property": ["Drawing of randomly displaced supercells: 2 s on 4 vCPUs (Intel Xeon).", "r²SCAN+rVV10 single point, 74 runs: from 6 s (60 atoms, 4 k-points) to 43 s (100 atoms, 9 k-points) on 16 vCPUs, summing to 19 min.", "r²SCAN DFPT permittivity and Born charges with their ground state (20 atoms, 48 k-points, further k-points of its own for the field's response): 1.7 min on 16 vCPUs (Intel Xeon).", "phono3py and FourPhonon, phonon Boltzmann transport with three-phonon scattering and randomly sampled four-phonon processes, after a fit of force constants to given forces (20 atoms, 350 three-phonon q-points): 3.6 min on 16 vCPUs (AMD EPYC).", "Together these used 6.6 vCPU-hours."]}}